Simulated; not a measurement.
{"formula": "ZnGaCr4Se8", "space_group": "F-43m", "property": "magnetic moments under pressure", "method": {"name": "r²SCAN, from cells of slightly less and more volume with the shape and atoms relaxed, at 0 K", "program": "dft", "known_error": "In our tests of r²SCAN on three strongly magnetic metals, the net moment's fall with pressure was within 12% of the measured one in two of them, but three times too small in YFe₂, and in 29 crystals whose d ln m/d ln V was 1 or more, another meta-GGA found no magnetic order in half, and typically differed by a factor of two in the rest."}, "notes": ["The remaining notes are on the crystal's structure and ground state.", "Without a U, r²SCAN can turn an insulating sulfide or selenide with moments into a metal, as r²SCAN did GaV₄S₈ in our tests, though most such metals had no gap in HSE06 either.", "r²SCAN can give a metal moments that are too large, or that the real one lacks, and can choose the wrong order."], "structure": {"cell": {"a": 10.603}, "sites": [["Zn", "4a", 0, 0, 0], ["Ga", "4c", 0.25, 0.25, 0.25], ["Cr", "16e", 0.6268, 0.6268, 0.6268], ["Se", "16e", 0.3846, 0.3846, 0.3846], ["Se", "16e", 0.8659, 0.8659, 0.8659]], "relaxed_in": "r²SCAN", "starting_structure": "a guess, made by putting other elements into another crystal's structure, and relaxing or resizing it with learned potentials"}, "values": {"log_moment_slope_with_log_volume": 0.46, "hydrostatic_bulk_modulus_GPa": 69.4}, "ground_state": {"method": "r²SCAN", "program": "dft", "energy_above_hull_meV_per_atom": 18, "magnetic_order": "ferromagnetic"}, "notes_on_the_results": {"notes": ["With 2% less and more volume (steps of 0.02 in ln V), and the shape and atoms relaxed, in the same magnetic order, the pressure changes by +1.45 and −1.32 GPa, which is a bulk modulus of 69.4 GPa.", "The integral of the spin density's size, which is 1.06 μB per atom, changes by −0.92% when squeezed and by +0.92% when stretched, so d ln m/d ln V is 0.46. The net moment changes by −0.001 and +0.002 μB per formula unit."]}, "run_times": {"this_property": ["r²SCAN relaxation in a fixed cell, 3 runs (14 atoms, 7×7×7 k-mesh, spin-polarised): from 33 s to 35 s (both of those: 3 steps) on 16 vCPUs (AMD EPYC), summing to 1.7 min."]}}